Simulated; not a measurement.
{"formula": "ScS", "space_group": "Fm-3m", "property": "vacancy", "of": {"defect": "S vacancy", "charge": 0}, "method": {"name": "r²SCAN supercell, relaxed in a fixed cell", "program": "dft", "known_error": "In 25 pure metals the vacancy's energy was 0.3 eV from the measured one on average and up to 1.1 eV off; no alloy or metallic compound was checked, and of magnetic compounds only two oxides, whose O vacancies were 0.3 and 0.9 eV too high."}, "notes": ["It is in a supercell of 54 atoms that repeats every 11.0 Å.", "In the compound the chemical potential of S is at most its element's, and wherever it is lower, the vacancy costs less by as much.", "The remaining notes are on the crystal's structure and ground state.", "A real form can lie above another if it is made at high pressure or temperature. DFT can also misrank two forms, as r²SCAN puts rutile above anatase, and hcp Co above bcc."], "caution": "The crystal's structure or ground state is in some doubt; see the notes after the results.", "values": {"formation_energy_with_its_atom_put_in_its_element_eV": 4.26, "the_same_with_no_atom_moved_eV": 4.38, "element_as": "orthorhombic S₈ (space group Fddd)", "change_of_net_moment_muB": 0.0}, "structure": {"cell": {"a": 5.209}, "sites": [["Sc", "4a", 0, 0, 0], ["S", "4b", 0.5, 0.5, 0.5]], "relaxed_in": "r²SCAN", "starting_structure": "a calculated one from the Materials Project"}, "ground_state": {"method": "r²SCAN", "program": "dft", "energy_above_hull_meV_per_atom": 16, "magnetic_order": "none"}, "notes_on_the_results": {"notes": ["Relaxing moves the nearest atoms: 6 Sc by 0.03 Å outwards on average.", "A learned potential (PET-OMat) gave DFT its first guess, and found no other low minimum by pushing the atoms around this vacancy.", "The remaining notes are on the crystal's structure and ground state.", "The crystal lies 16 meV per atom above another structure of this formula, one built by analogy with a form of ScTe, in space group P6_3/mmc."]}, "run_times": {"this_property": ["The learned potential PET-OMat, relaxations of a supercell with a vacancy (53 atoms, 1 defect position): 22 s on 16 vCPUs (Intel Xeon).", "r²SCAN relaxation in a fixed cell, 2 runs (16 k-points, 4 steps): 11 s (53 atoms) and 11 s (54 atoms) on 16 vCPUs (AMD EPYC).", "r²SCAN single point, 3 runs (53 atoms): from 10 s (16 k-points, spin-polarised) to 27 s (6×6×6 k-mesh) on 16 vCPUs, summing to 51 s.", "r²SCAN single point, 3 runs: from 3 s (2 atoms, 432 k-points) to 11 s (53 atoms, 16 k-points) on 4 vCPUs (AMD EPYC), summing to 18 s.", "Together these used 27 vCPU-minutes.", "Its runs, timed or not, include those on the perfect crystal, but not any shared ones behind its element's energy."]}}